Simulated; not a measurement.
{"material": "amorphous Mg₀.₈B₀.₂O₁.₁ on GaN", "family": "amorphous insulators on GaN and silicon carbide", "design": {"channel": "GaN", "host": "Mg", "guest": "B", "share": 0.2, "nitrogen": 0}, "what": "one cell of amorphous Mg₀.₈B₀.₂O₁.₁", "formula": "Mg48B12O66", "method": "Quenched from the melt with the learned potential PET-MAD, which also gave the vibrations, and relaxed with its cell in r²SCAN (our DFT code). The gap with vibrations is from one snapshot, so its difference from the gap at rest is noisy. A gap is at Γ. It passes over one filled level for every 20 anions, and up to as many empty ones that are spread over fewer than ten atoms. The optical permittivity is from r²SCAN in VASP.", "check_against_measurements": {"summary": "Barriers for holes were compared with 18 photoemission values from three groups, mostly of simple oxides on GaN. A change of insulator within one group's values was 0.63 eV off, against 1.03 eV for predicting no change, but among the metal oxides alone it was hardly better than predicting no change. Barriers for electrons failed the same check (1.6 eV off, no better than no change), and oxynitrides, the interface's own dipole and the other properties are unchecked.", "properties": {"barrier for holes": {"bar": "missed, with an error in a change of 0.63 eV, where 0.5 was allowed and predicting no change gives 1.03", "least_change_taken_as_resolved": "0.65 eV"}}, "failed": {"barrier for electrons": "an error in a change of 1.63 eV, against a bar of 0.50 and 1.60 for predicting no change"}}, "known_limit": "Against 12 measured cases on GaN and SiC, ten of this method's conduction edges were within about 0.8 eV, as often high as low. MgO's was about 3 eV too low, and that of an oxide of Al and Ti 1.5 eV too high. So a change in the barrier for electrons between insulators was no better than predicting none.", "caveats": ["By our own rule, a cell is partly crystallised if its cations' strongest Bragg peak is over half a perfect crystal's. Glassy ones have 0.15 to 0.4 of it, and some lie between.", "The hybrid's gaps of these glasses can miss those of real films by about 2 eV either way. Silica's is 9.9 eV against a measured 8.9 (Afanas'ev and Stesmans, 2000), and MgO's barriers on GaN are 2.3 eV for holes and 0.1 for electrons, against a measured 1.2 and 2.8 (Supardan and colleagues, 2019)."], "quench_ps": 14.1, "partly_crystallised": false, "density_g_cm3": 2.738, "optical_permittivity_zz": 2.713, "gap_ev": {"r2scan": 4.014, "hse06": 5.04, "dielectric_dependent_pbe0": 6.916, "dielectric_dependent_pbe0_with_vibrations": 6.458}, "cations": {"B": {"anions_around": 3.0, "median_bond_angstrom": 1.382}, "Mg": {"anions_around": 4.583, "median_bond_angstrom": 2.022}}, "largest_force_left_ev_angstrom": 0.042, "structure_from_learned_potential": {"lattice_angstrom": [[11.306, 0.0, 0.0], [0.0, 11.306, 0.0], [0.0, 0.0, 11.306]], "sites_fractional": [["Mg", 0.0439, 0.3711, 0.2403], ["O", 0.2205, 0.3419, 0.8961], ["O", 0.3663, 0.3727, 0.4865], ["O", 0.3144, 0.0306, 0.8173], ["O", 0.2794, 0.8468, 0.5975], ["O", 0.4631, 0.2282, 0.9581], ["O", 0.0162, 0.3076, 0.3993], ["Mg", 0.0762, 0.3781, 0.7951], ["O", 0.7386, 0.6335, 0.2476], ["Mg", 0.9949, 0.9181, 0.9643], ["O", 0.8526, 0.4137, 0.2424], ["O", 0.2479, 0.1675, 0.3439], ["O", 0.0208, 0.7558, 0.3618], ["O", 0.4008, 0.6289, 0.1849], ["Mg", 0.4343, 0.1169, 0.094], ["O", 0.6709, 0.3895, 0.8888], ["Mg", 0.8166, 0.2537, 0.1743], ["Mg", 0.9737, 0.1476, 0.3315], ["Mg", 0.0628, 0.253, 0.5567], ["Mg", 0.0018, 0.5009, 0.0045], ["O", 0.239, 0.7399, 0.7711], ["Mg", 0.3586, 0.7021, 0.3387], ["Mg", 0.2722, 0.9099, 0.1037], ["B", 0.9861, 0.1164, 0.784], ["Mg", 0.1541, 0.8227, 0.4633], ["Mg", 0.879, 0.4061, 0.4299], ["Mg", 0.8311, 0.3917, 0.8227], ["Mg", 0.4299, 0.6528, 0.0034], ["O", 0.0317, 0.0817, 0.8916], ["B", 0.75, 0.7544, 0.2722], ["B", 0.2245, 0.7519, 0.6553], ["Mg", 0.6827, 0.4658, 0.2786], ["Mg", 0.2681, 0.5176, 0.5273], ["O", 0.0491, 0.9233, 0.5648], ["Mg", 0.5233, 0.1689, 0.5306], ["Mg", 0.544, 0.2993, 0.7722], ["B", 0.747, 0.7484, 0.673], ["O", 0.6007, 0.0415, 0.1136], ["O", 0.601, 0.7022, 0.9862], ["O", 0.646, 0.1405, 0.8195], ["Mg", 0.328, 0.3254, 0.3294], ["O", 0.9548, 0.5539, 0.4684], ["B", 0.0157, 0.0049, 0.4825], ["O", 0.0179, 0.2135, 0.1674], ["Mg", 0.8804, 0.5772, 0.1787], ["O", 0.1015, 0.8658, 0.0836], ["B", 0.5439, 0.9797, 0.2015], ["O", 0.0109, 0.79, 0.8473], ["O", 0.805, 0.1657, 0.0195], ["O", 0.4905, 0.8783, 0.7566], ["Mg", 0.8874, 0.7167, 0.4619], ["Mg", 0.7753, 0.0037, 0.1299], ["O", 0.0529, 0.542, 0.1762], ["B", 0.7051, 0.3546, 0.5479], ["B", 0.5574, 0.2584, 0.2506], ["O", 0.7543, 0.7895, 0.3869], ["O", 0.3752, 0.061, 0.4744], ["O", 0.7706, 0.8298, 0.181], ["Mg", 0.3163, 0.3088, 0.6404], ["Mg", 0.2868, 0.1722, 0.9109], ["O", 0.2193, 0.3618, 0.2015], ["Mg", 0.5797, 0.7465, 0.8209], ["Mg", 0.6652, 0.5391, 0.9832], ["Mg", 0.1905, 0.1901, 0.1817], ["O", 0.0558, 0.9967, 0.3676], ["O", 0.5137, 0.5091, 0.319], ["O", 0.5759, 0.2232, 0.3641], ["Mg", 0.9627, 0.8783, 0.7044], ["Mg", 0.0799, 0.8669, 0.251], ["B", 0.4886, 0.5481, 0.2078], ["Mg", 0.4577, 0.7665, 0.6084], ["O", 0.81, 0.3028, 0.5792], ["O", 0.3242, 0.4918, 0.0115], ["O", 0.7025, 0.4366, 0.4565], ["Mg", 0.5166, 0.4602, 0.4944], ["Mg", 0.803, 0.1239, 0.6069], ["O", 0.859, 0.7638, 0.6257], ["O", 0.1534, 0.4088, 0.6301], ["B", 0.234, 0.4555, 0.939], ["O", 0.2505, 0.8422, 0.3109], ["Mg", 0.3412, 0.8635, 0.8393], ["O", 0.5471, 0.4986, 0.1114], ["O", 0.947, 0.1022, 0.5079], ["Mg", 0.3955, 0.9334, 0.3583], ["Mg", 0.7786, 0.0542, 0.8811], ["O", 0.4669, 0.7963, 0.4392], ["O", 0.2658, 0.0944, 0.0657], ["Mg", 0.7542, 0.7703, 0.0203], ["O", 0.6637, 0.051, 0.5308], ["Mg", 0.9756, 0.2024, 0.0029], ["O", 0.3162, 0.7846, 0.9896], ["O", 0.4658, 0.6157, 0.8126], ["Mg", 0.6277, 0.8687, 0.467], ["O", 0.6437, 0.7611, 0.6142], ["O", 0.4322, 0.1781, 0.6802], ["Mg", 0.306, 0.0333, 0.6438], ["Mg", 0.0756, 0.5992, 0.3516], ["O", 0.8505, 0.6012, 0.0021], ["O", 0.1611, 0.6733, 0.5835], ["O", 0.5872, 0.9622, 0.3119], ["O", 0.4429, 0.2622, 0.2054], ["O", 0.2428, 0.5711, 0.3614], ["O", 0.8228, 0.923, 0.977], ["O", 0.6462, 0.2948, 0.1761], ["Mg", 0.6895, 0.0899, 0.3661], ["Mg", 0.241, 0.5302, 0.1804], ["O", 0.0178, 0.2173, 0.7278], ["Mg", 0.4362, 0.3673, 0.0578], ["B", 0.4344, 0.5394, 0.7251], ["O", 0.425, 0.9599, 0.1845], ["B", 0.2753, 0.1309, 0.4531], ["O", 0.424, 0.5847, 0.6064], ["O", 0.1449, 0.5396, 0.9185], ["O", 0.8921, 0.0442, 0.7419], ["Mg", 0.0368, 0.5458, 0.6181], ["O", 0.8199, 0.1077, 0.2659], ["O", 0.7459, 0.7211, 0.7927], ["Mg", 0.4989, 0.0534, 0.7864], ["O", 0.5998, 0.3302, 0.6011], ["Mg", 0.8998, 0.6584, 0.8311], ["Mg", 0.6467, 0.2316, 0.9786], ["O", 0.4154, 0.4217, 0.7417], ["O", 0.9604, 0.3544, 0.9332], ["Mg", 0.1603, 0.7254, 0.9248], ["O", 0.9414, 0.5088, 0.7551], ["O", 0.213, 0.1598, 0.5555]]}, "structure_after_r2scan": {"lattice_angstrom": [[11.478, -0.116, -0.175], [-0.116, 10.93, -0.322], [-0.175, -0.322, 11.385]], "sites_fractional": [["Mg", 0.0494, 0.3707, 0.2441], ["O", 0.2149, 0.3242, 0.8939], ["O", 0.371, 0.3622, 0.4884], ["O", 0.309, 0.0306, 0.8118], ["O", 0.2718, 0.8636, 0.5978], ["O", 0.4887, 0.2149, 0.9513], ["O", 0.0164, 0.3045, 0.4045], ["Mg", 0.0744, 0.3798, 0.7965], ["O", 0.7493, 0.6474, 0.2464], ["Mg", 0.9955, 0.9148, 0.965], ["O", 0.8643, 0.4256, 0.2521], ["O", 0.2453, 0.1572, 0.3411], ["O", 0.9923, 0.7272, 0.3205], ["O", 0.4011, 0.6291, 0.1915], ["Mg", 0.4362, 0.11, 0.0807], ["O", 0.6753, 0.3982, 0.8793], ["Mg", 0.8121, 0.2626, 0.1827], ["Mg", 0.9681, 0.1424, 0.3309], ["Mg", 0.0679, 0.2504, 0.5574], ["Mg", 0.9932, 0.5034, 0.9996], ["O", 0.2354, 0.7341, 0.7526], ["Mg", 0.3547, 0.6956, 0.3474], ["Mg", 0.2673, 0.9057, 0.0987], ["B", 0.9939, 0.1162, 0.7852], ["Mg", 0.1629, 0.8678, 0.4612], ["Mg", 0.8886, 0.4146, 0.4299], ["Mg", 0.8275, 0.3878, 0.7956], ["Mg", 0.4313, 0.6531, 0.0089], ["O", 0.0435, 0.0879, 0.8946], ["B", 0.766, 0.772, 0.2796], ["B", 0.2228, 0.7579, 0.6397], ["Mg", 0.695, 0.4791, 0.2854], ["Mg", 0.2722, 0.5084, 0.5285], ["O", 0.0139, 0.8948, 0.5473], ["Mg", 0.5203, 0.1752, 0.5266], ["Mg", 0.5486, 0.3149, 0.7637], ["B", 0.736, 0.734, 0.6705], ["O", 0.5971, 0.0251, 0.1097], ["O", 0.6052, 0.7107, 0.9984], ["O", 0.6648, 0.1421, 0.8002], ["Mg", 0.3327, 0.3188, 0.3243], ["O", 0.9645, 0.564, 0.4822], ["B", 0.989, 0.9922, 0.4784], ["O", 0.014, 0.2035, 0.1682], ["Mg", 0.91, 0.6003, 0.2058], ["O", 0.0995, 0.8714, 0.0852], ["B", 0.5393, 0.9692, 0.1957], ["O", 0.0142, 0.787, 0.8405], ["O", 0.7992, 0.1651, 0.0237], ["O", 0.4947, 0.887, 0.7672], ["Mg", 0.8978, 0.7315, 0.469], ["Mg", 0.7721, 0.0119, 0.1274], ["O", 0.0624, 0.5308, 0.1615], ["B", 0.7105, 0.365, 0.5601], ["B", 0.5584, 0.2652, 0.2515], ["O", 0.7664, 0.8103, 0.3958], ["O", 0.3761, 0.0617, 0.4711], ["O", 0.7915, 0.8493, 0.1936], ["Mg", 0.3169, 0.3077, 0.6458], ["Mg", 0.2234, 0.1421, 0.9075], ["O", 0.219, 0.3496, 0.2028], ["Mg", 0.5811, 0.7563, 0.8391], ["Mg", 0.6718, 0.544, 0.9884], ["Mg", 0.1847, 0.1761, 0.1804], ["O", 0.0469, 0.9868, 0.3719], ["O", 0.5245, 0.515, 0.3191], ["O", 0.5693, 0.2238, 0.362], ["Mg", 0.9585, 0.8727, 0.704], ["Mg", 0.0719, 0.8522, 0.2443], ["B", 0.4926, 0.5512, 0.2087], ["Mg", 0.4681, 0.7717, 0.6137], ["O", 0.8048, 0.3139, 0.6166], ["O", 0.3223, 0.4826, 0.0128], ["O", 0.7201, 0.4339, 0.4627], ["Mg", 0.5174, 0.4628, 0.4913], ["Mg", 0.7861, 0.124, 0.6256], ["O", 0.8492, 0.7508, 0.6359], ["O", 0.1582, 0.4108, 0.6326], ["B", 0.2317, 0.4427, 0.9391], ["O", 0.2433, 0.8352, 0.3148], ["Mg", 0.3424, 0.8602, 0.8348], ["O", 0.5451, 0.504, 0.1072], ["O", 0.9273, 0.0926, 0.5086], ["Mg", 0.4012, 0.9319, 0.351], ["Mg", 0.7773, 0.0449, 0.8784], ["O", 0.4616, 0.8002, 0.4461], ["O", 0.2659, 0.0874, 0.0609], ["Mg", 0.7623, 0.768, 0.0415], ["O", 0.6556, 0.0556, 0.527], ["Mg", 0.9647, 0.2074, 0.0058], ["O", 0.3114, 0.7803, 0.9804], ["O", 0.4564, 0.6317, 0.8204], ["Mg", 0.6263, 0.8702, 0.4662], ["O", 0.6407, 0.7615, 0.6058], ["O", 0.4389, 0.1811, 0.6797], ["Mg", 0.3202, 0.0402, 0.6431], ["Mg", 0.0942, 0.6127, 0.3862], ["O", 0.8524, 0.6118, 0.0047], ["O", 0.1632, 0.6778, 0.5583], ["O", 0.5822, 0.9524, 0.3064], ["O", 0.4476, 0.2633, 0.1964], ["O", 0.2491, 0.5551, 0.3632], ["O", 0.825, 0.9166, 0.9744], ["O", 0.6503, 0.3103, 0.1918], ["Mg", 0.6856, 0.0898, 0.3662], ["Mg", 0.2378, 0.5212, 0.178], ["O", 0.0341, 0.2076, 0.7232], ["Mg", 0.4407, 0.36, 0.0475], ["B", 0.4303, 0.5487, 0.7302], ["O", 0.4196, 0.954, 0.179], ["B", 0.2759, 0.128, 0.4501], ["O", 0.4228, 0.5884, 0.6118], ["O", 0.1446, 0.5269, 0.9136], ["O", 0.8959, 0.0421, 0.7488], ["Mg", 0.0454, 0.5531, 0.63], ["O", 0.8115, 0.1182, 0.27], ["O", 0.7265, 0.693, 0.7827], ["Mg", 0.4953, 0.075, 0.8064], ["O", 0.6, 0.3475, 0.5994], ["Mg", 0.8872, 0.6613, 0.8306], ["Mg", 0.66, 0.242, 0.9601], ["O", 0.4135, 0.4276, 0.7467], ["O", 0.9489, 0.3483, 0.9191], ["Mg", 0.1633, 0.7114, 0.9039], ["O", 0.9481, 0.5117, 0.7576], ["O", 0.2138, 0.1539, 0.552]]}, "run_times": ["r²SCAN and HSE06 on the channel's crystal in our DFT code (4 atoms): 11 s on 16 vCPUs (Intel Xeon).", "melt, quench and vibrations of the glass with PET-MAD, 6 runs (126 atoms): 6,034 to 6,308 s each on 4 vCPUs (AMD EPYC).", "r²SCAN relaxation of the glass in our DFT code, 6 runs (126 atoms): 166 to 426 s each on 16 vCPUs (AMD EPYC).", "levels of the glass in our DFT code, once with HSE06 and twice with dielectric-dependent PBE0, 6 runs (126 atoms): 263 to 606 s each on 16 vCPUs (AMD EPYC, Intel Xeon).", "melt and quench of the insulator on the channel with PET-MAD, 10 runs (324 atoms): 1,649 to 8,373 s each on 16 vCPUs (AMD EPYC).", "r²SCAN relaxation of the stack in our DFT code, 10 runs (414 atoms): 363 to 1,148 s each on 16 vCPUs (AMD EPYC, Intel Xeon)."]}